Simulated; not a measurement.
{"formula": "GaRhF6", "space_group": "R-3", "property": "lattice thermal conductivity", "of": {"temperature_K": 600}, "method": {"name": "the phonons' Boltzmann equation with three-phonon, four-phonon and isotope scattering, and wave-like tunnelling between branches, on forces from r²SCAN", "program": "The DFT code, phono3py 4.13 and FourPhonon 1.3, with our own scripts for the force constants", "known_error": "In our test of r²SCAN near 300 K on 44 crystals that are bonded in three dimensions, it lay typically 13% above single crystals' measured values and 50% above polycrystals', and one in ten was off by a factor of 2."}, "notes": ["The crystal is taken as perfectly ordered, and any mixing of its elements on one kind of site, as in a solid solution, would usually lower the conductivity, and greatly if their masses differ widely.", "The conductivity is a mean over directions, for the perfect lattice as it is at 0 K, whether or not that survives to this temperature.", "The force constants were fitted to the forces in 170 randomly displaced supercells, with Born charges found by perturbation theory with r²SCAN.", "The strongest bonds set the cubic forces' share, which says little of a loosely held atom.", "The carriers' medians are weighted by the heat that each mode carries, and that of the free path needn't be the product of the other two. These medians follow whichever modes still carry the heat, so more scattering can raise them.", "Branches are counted from the lowest at each wavevector.", "The phonons' mesh has 1,089 wavevectors, and a listed mode's share of the heat is that of all its equivalent wavevectors together. The modes nearest Γ also stand for the longer waves that the mesh misses, so their shares, and those of the lowest frequencies, depend on the mesh.", "Tunnelling between branches is in the conductivity, and is left out of the shares of the heat and of the medians.", "Wavevectors q are in the reciprocal axes of the conventional cell.", "The remaining notes are on the crystal's structure and ground state.", "In our tests on compounds of Rh, Ir, Pd, Pt or Au with oxygen or a halogen, the gap in r²SCAN was typically 30 to 50% narrower than HSE06's, which may itself be too wide."], "structure": {"cell": {"a": 4.899, "c": 13.388}, "sites": [["Ga", "3a", 0, 0, 0], ["Rh", "3b", 0, 0, 0.5], ["F", "18f", 0.009, 0.3591, 0.7478]], "relaxed_in": "r²SCAN", "starting_structure": "a calculated one, made by putting other elements into a structure from the Materials Project or the Crystallography Open Database and relaxing it with the learned potential PET-OMat"}, "values": {"conductivity_W_per_m_K": 7.9, "conductivity_by_axis_W_per_m_K": {"a": 6.9, "b": 6.9, "c": 9.9}, "isotopically_pure_conductivity_W_per_m_K": 7.9, "conductivity_in_100_nm_grains_W_per_m_K": 6.2, "conductivity_by_axis_within_one_100_nm_grain_W_per_m_K": {"a": 5.4, "b": 5.4, "c": 7.7}, "frequency_below_which_heat_is_carried_in_100_nm_grains_cm-1": {"50%": 86, "90%": 199}, "percent_of_heat_by_the_lowest_three_branches_in_100_nm_grains": 84, "lattice_thermal_diffusivity_mm2_per_s": 2.4, "isochoric_heat_capacity_MJ_per_m3_K": 3.36, "heat_carriers": {"median_free_path_nm": 19, "median_speed_km_per_s": 3.6, "median_lifetime_ps": 5.0, "percent_of_heat_capacity_that_carries_half_the_heat": 2.0}, "frequency_below_which_heat_is_carried_cm-1": {"50%": 76, "90%": 180}, "percent_of_heat_by_frequency_cm-1": {"0 to 50": 29, "50 to 100": 41, "100 to 150": 17, "150 to 200": 5, "200 to 250": 2, "250 to 300": 0, "over 300": 5}, "percent_of_heat_by_branch": {"1": 38, "2": 32, "3": 17, "4": 1, "5": 1, "6": 2, "7 to 24": 9}, "modes_that_carry_the_most_heat": [{"branch": 2, "at": "q = (1/11, 0, 0)", "equivalent_wavevectors": 6, "frequency_cm-1": 24, "speed_km_per_s": 5.0, "lifetime_ps": 33, "percent_of_heat": 4.5}, {"branch": 1, "at": "q = (1/11, 0, 0)", "equivalent_wavevectors": 6, "frequency_cm-1": 20, "speed_km_per_s": 4.3, "lifetime_ps": 35, "percent_of_heat": 3.5}, {"branch": 2, "at": "q = (0, 1/11, 1/3)", "equivalent_wavevectors": 6, "frequency_cm-1": 30, "speed_km_per_s": 4.0, "lifetime_ps": 30, "percent_of_heat": 2.6}, {"branch": 3, "at": "q = (1/11, 0, 0)", "equivalent_wavevectors": 6, "frequency_cm-1": 34, "speed_km_per_s": 5.7, "lifetime_ps": 13, "percent_of_heat": 2.2}, {"branch": 1, "at": "q = (0, 1/11, 1/3)", "equivalent_wavevectors": 6, "frequency_cm-1": 26, "speed_km_per_s": 3.0, "lifetime_ps": 28, "percent_of_heat": 1.4}, {"branch": 1, "at": "q = (1/11, 0, 1/3)", "equivalent_wavevectors": 6, "frequency_cm-1": 24, "speed_km_per_s": 2.3, "lifetime_ps": 45, "percent_of_heat": 1.3}, {"branch": 1, "at": "q = (1/11, 1/11, 0)", "equivalent_wavevectors": 6, "frequency_cm-1": 28, "speed_km_per_s": 2.5, "lifetime_ps": 39, "percent_of_heat": 1.1}, {"branch": 1, "at": "q = (2/11, −1/11, 1/3)", "equivalent_wavevectors": 6, "frequency_cm-1": 38, "speed_km_per_s": 3.6, "lifetime_ps": 18, "percent_of_heat": 1.0}], "heat_capacity_weighted_anharmonic_linewidth_percent_of_frequency": 4.0, "cubic_forces_at_classical_thermal_displacements_percent_of_harmonic": 24, "four_phonon_percent_of_heat_carrying_phonons_scattering": 13, "tunnelling_percent_of_conductivity": 7}, "ground_state": {"method": "r²SCAN", "program": "dft", "energy_above_hull_meV_per_atom": 25, "magnetic_order": "none"}, "notes_on_the_results": {"notes": ["The conductivity would be 14% higher without four-phonon scattering, and 1% lower in the relaxation-time approximation.", "Our own correction for the longest sound waves, which phono3py's mesh samples poorly, gives 8% of the conductivity.", "The grains' walls are taken to scatter every phonon. The conductivity in grains includes 0.54 W/(m K) of tunnelling, which was calculated again with the walls' scattering added to the modes' widths. The values by axis within one grain include tunnelling.", "Tunnelling isn't calculated again for the mean values without four-phonon scattering and with one isotope of each element, but is held at 0.54 W/(m K).", "By the fitted force constants, the lowest optical mode at Γ is 166 cm⁻¹, with 100% of its kinetic energy on F; and the lowest mode of the waves that double the cell, at q = (0, 1/2, 1), is 89 cm⁻¹, with 42% of its kinetic energy on Rh, 31% on F and 27% on Ga. A mode can be low because its atoms are heavy, so these shares needn't show which atom is held most loosely.", "A separate calculation of its harmonic spectrum, by frozen waves, found no imaginary mode at its own wavevectors."]}, "run_times": {"this_property": ["Drawing of randomly displaced supercells: 2 s on 4 vCPUs (AMD EPYC).", "r²SCAN single point, 174 runs: from 7 s (24 atoms, 12 k-points) to 23 s (40 atoms, 12 k-points) on 4 vCPUs (AMD EPYC), summing to 42 min.", "r²SCAN DFPT permittivity and Born charges with their ground state (8 atoms, 196 k-points, further k-points of its own for the field's response): 12 s on 16 vCPUs (AMD EPYC).", "phono3py and FourPhonon, phonon Boltzmann transport with three-phonon scattering and randomly sampled four-phonon processes, after a fit of force constants to given forces (8 atoms, 1,089 three-phonon q-points): 4.7 min on 16 vCPUs (AMD EPYC).", "Together these used 4.1 vCPU-hours."]}}